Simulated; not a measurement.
{"formula": "Ni8AlSi2", "space_group": "Immm", "property": "orbital make-up of the electronic states", "method": {"name": "r²SCAN, with Löwdin's projections of the states", "program": "our DFT code", "known_error": "In our tests on 61 crystals, our DFT code and VASP agreed within 0.05 eV on a centre and 1 point on a share nine times in ten, but another choice of orbitals often changes a share by 10 to 60% of itself, and typically moves a centre by 0.1 eV, or by 0.3 for an early metal's d and 0.7 for a metal's p."}, "notes": ["Our DFT code projects the states on free atoms' orbitals, made orthogonal by Löwdin's method, and our own script averages over energy, so counts and shares are approximate.", "A shell's centre is the mean energy of the middle 80% of its filled states, over all its element's atoms, and its marks are the means around their 10% and 90% points. Its count includes its share of the bonds, so a formally empty shell has one too.", "Energies are from the Fermi level, and states are counted down to −12 eV, or −17 for Al 3p and Si 3p. A shell may have gaps between its marks, so its centre is a mean and needn't be a level. Weight in a distant band can pull a mark far out, and the centre too.", "Densities of states are of both spins, and are converged to about 5%, except beside narrow peaks and in dips. Those at the Fermi level are averaged over about 0.1 eV, so beside a steep edge they take in its tail.", "The rest of the states lies in shells that aren't named, such as most elements' outer s, or in no orbital, as between the atoms. Most metals' empty p shells aren't projected on, so their neighbours' counts and shares take in part of that weight."], "structure": {"cell": {"a": 3.645, "b": 6.216, "c": 10.685}, "sites": [["Ni", "4g", 0, 0.3007, 0], ["Ni", "4i", 0, 0, 0.1499], ["Ni", "8l", 0, 0.2211, 0.337], ["Al", "2b", 0, 0.5, 0.5], ["Si", "4j", 0.5, 0, 0.3117]], "relaxed_in": "r²SCAN", "starting_structure": "a calculated one from the Alexandria database"}, "values": {"filled_shells": {"Ni 3d": {"electrons_per_atom": 8.9, "centre_eV": -2.04, "lower_mark_eV": -4.0, "upper_mark_eV": -0.6}, "Al 3p": {"electrons_per_atom": 2.5, "centre_eV": -4.14, "lower_mark_eV": -7.4, "upper_mark_eV": -1.8}, "Si 3p": {"electrons_per_atom": 3.1, "centre_eV": -4.76, "lower_mark_eV": -7.0, "upper_mark_eV": -1.7}}, "states_at_the_fermi_level_per_eV_per_atom": 0.46, "mean_states_per_eV_per_atom_in_ranges_from_the_fermi_level": {"−1.5 to 0 eV": 1.75, "−0.3 to 0 eV": 0.76, "0 to 0.3 eV": 0.39, "0 to 1.5 eV": 0.39}, "shares_at_the_fermi_level_percent": {"Ni 3d": 77, "Si 3p": 8, "Al 3p": 4, "the rest": 11}, "states_at_the_fermi_level_per_eV_per_atom_of_its_element": {"Ni 3d": 0.49, "Al 3p": 0.19, "Si 3p": 0.21}}, "ground_state": {"method": "r²SCAN", "program": "our DFT code", "energy_above_hull_meV_per_atom": 35, "magnetic_order": "none"}, "notes_on_the_results": {"notes": ["Within 1.5 eV of the Fermi level the density of states, per eV and atom and averaged over about 0.1 eV, is highest (2.55) at −1.05 eV. Within 1.5 eV of the Fermi level it is lowest (0.31) at the upper end of that range."]}, "run_times": {"this_property": ["Our DFT code, r²SCAN single point with density of states (11 atoms, 10×10×10 k-mesh, 19×19×19 k-mesh for the density of states): 61 s on 16 vCPUs (AMD EPYC)."]}}